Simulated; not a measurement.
{"formula": "YRhPdAu", "space_group": "Pmmm", "property": "Bader charges", "method": {"name": "r²SCAN, with Bader's analysis of the density", "program": "our DFT code", "known_error": "In our tests on over 100 crystals, our DFT code's and VASP's mean charges of an element differed by 0.01 e in the median, and by about 0.3 e at most, in perchlorates, where our DFT code's match a calculation with all the electrons."}, "notes": ["A Bader charge is not an oxidation state: in a salt it's usually smaller, and in an alloy it also counts how the atoms share the space.", "Our own script averages the atoms' charges, and gives any maximum of the density on a bond between two like atoms of a non-metal or metalloid to those atoms.", "Electrons between the atoms, as in an electride, count as an atom's unless the density has a maximum there.", "The values leave out spin–orbit coupling."], "values": {"mean_charges_e": {"Y": 1.73, "Rh": -0.56, "Pd": -0.48, "Au": -0.69}, "mean_basin_volumes_Å3": {"Y": 13.0, "Rh": 18.5, "Pd": 17.9, "Au": 20.3}}, "structure": {"cell": {"a": 3.931, "b": 4.164, "c": 4.255}, "sites": [["Y", "1a", 0, 0, 0], ["Rh", "1f", 0.5, 0.5, 0], ["Pd", "1d", 0.5, 0, 0.5], ["Au", "1g", 0, 0.5, 0.5]], "relaxed_in": "r²SCAN", "starting_structure": "a calculated one from the Alexandria database"}, "ground_state": {"method": "r²SCAN", "program": "our DFT code", "energy_above_hull_meV_per_atom": 9, "magnetic_order": "none"}, "run_times": {"this_property": ["Our DFT code, r²SCAN single point with Bader charges (4 atoms, 2,904 k-points): 33 s on 4 vCPUs (AMD EPYC)."]}}